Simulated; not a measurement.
{"formula": "BP", "space_group": "P6_3mc", "property": "point defect", "of": {"defect": "Al on B's site"}, "method": {"name": "HSE06 supercell at one k-point, with the atoms held where r²SCAN left them after a search in PBEsol, and corrected for its size", "program": "VASP 6.6.1, with our DFT code for the band gap and the permittivities, and pydefect 0.10.1 for the correction", "known_error": "This sort of defect wasn't checked systematically, but donors' levels deeper than 0.1 eV were 0.3 eV from measured ones on average, and anion vacancies' 0.5 eV."}, "notes": ["Charges from +2 to −2 were calculated, in a supercell of 72 atoms whose images lie 9.6 Å apart. There, at one mean-value k-point, away from Γ, VASP relaxed 13 defect structures with PBEsol, and then, with r²SCAN, the best at each charge that the defect held. A relaxation stops, often at its first step in the second functional, once it is predicted to gain under 4 meV more in the first or 8 meV in the second, and that gain is counted. One that runs out of steps may have up to 50 meV left. The size correction (after Kumagai and Oba) uses a static permittivity of 8.6 to 9.1 by axis.", "VASP then ran HSE06 on one of the defect's structures and on the perfect cell, with the atoms held. Those are the states that were stable in r²SCAN or might become so, and the hybrid hasn't tested any other charge. The valence-band top is the perfect cell's highest level, moved by r²SCAN's step from its k-point to the true top, and the gap of 1.7 eV is HSE06's by our DFT code.", "An electron that might trap itself beside it wasn't sought. Only the nearest neighbours are listed, so longer bonds may be left out.", "The remaining notes are on the crystal's structure and ground state.", "A real form can lie above another if it is made at high pressure or temperature. DFT can also misrank two forms, as r²SCAN puts rutile above anatase, and hcp Co above bcc.", "The gap in r²SCAN is typically 20 to 30% too narrow, by our tests."], "structure": {"cell": {"a": 3.191, "c": 5.295}, "sites": [["B", "2b", "1/3", "2/3", 0], ["P", "2b", "1/3", "2/3", 0.3742]], "relaxed_in": "r²SCAN", "starting_structure": "a calculated one from the Materials Project"}, "values": {"host_band_gap_eV": 1.71, "stable_charges": [0], "transition_levels": []}, "ground_state": {"method": "r²SCAN", "program": "our DFT code", "energy_above_hull_meV_per_atom": 14, "magnetic_order": "none"}, "notes_on_the_results": {"notes": ["The defect is neutral at every Fermi level, with no level found in the gap. No positive state was found to be stable in the gap. No negative state was found to be stable in the gap.", "Counting from the valence-band top, the study from r²SCAN's energies, in the same gap, has no level in the gap.", "At a charge of 0, it has 4 P at 2.18 Å, where B had 4 P at 1.96 Å.", "The remaining notes are on the crystal's structure and ground state.", "The crystal lies 14 meV per atom above another structure of this formula, a measured one (COD 9008835) in space group F-43m."]}, "run_times": {"this_property": ["Our DFT code, r²SCAN single point (4 atoms, 245 k-points): 3 s on 4 vCPUs (Intel Xeon 6975P-C).", "Our DFT code, HSE06 single point with band energies (4 atoms, 405 k-points, bands at 1 k-point): 20 s on 16 vCPUs (Intel Xeon).", "Our DFT code, r²SCAN single point with band energies (4 atoms, 486 k-points, bands at 4 k-points): 3 s on 4 vCPUs (Intel Xeon 6975P-C).", "Our DFT code, r²SCAN DFPT Γ-point phonons, permittivity and Born charges with their ground state (4 atoms, 405 k-points, further k-points of its own for the field's response): 23 s on 4 vCPUs (Intel Xeon).", "pydefect, finite-size charge corrections, 12 runs: 2 to 3 s each on 4 vCPUs (AMD EPYC), summing to 28 s.", "Its runs, timed or not, include those on the perfect crystal, and the semilocal search for the defect's structures."]}}